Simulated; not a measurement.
{"material": "CrB₂ on 6H-SiC(000-1)", "family": "contacts to silicon carbide", "design": {"semiconductor": "6H-SiC", "face": "(000-1)", "contact": "CrB2"}, "name": "CrB₂ on 6H-SiC(000-1)", "semiconductor": "6H-SiC", "semiconductor_face": "(000-1)", "contact": "CrB2", "contact_structure": "AlB₂ type", "contact_space_group": "P6/mmm", "spin": "collinear, started from parallel moments", "terminating_element": null, "segregated_element": null, "method": "Periodic cells of alternating semiconductor and contact, each with two interfaces and its own orientation of the contact, which takes the strain. The learned potential PET-MAD chose each cell's endings and arrangement. Our DFT code then relaxed all but the semiconductor's middle in r²SCAN (PAW, 480 eV). A barrier joins r²SCAN's Fermi level to the bulk's HSE06 band edges through the electrostatic potential in that middle, with spin–orbit coupling in the valence edge. It is the named face's, and the interface energy is the mean of that face's and the opposite one's. The interface energy is against the bulk semiconductor and the strained contact, whose strain energy is r²SCAN's, at the chemical potentials given, which are in the middle of any range that is left free, and against the pure element for any added atoms. What any stress in that crystal adds to their difference is taken out. The comparison with measurements doesn't test that strain energy. The interface energy with no reservoir has each cell at the potentials that favour it least, of those that the two crystals allow. A relaxation has settled once its forces are under 0.12 eV/Å and the next step promises under 0.03 eV, or once they are under 0.35 eV/Å and two steps have gained under 0.03 eV.", "check_against_measurements": {"summary": "This method failed its comparison with measurements on such contacts. Against 8 published barriers of cleanly laid or reacted contacts on bare 6H-SiC, it was 0.39 eV off (root mean square), and 0.18 eV too high on average. Seven more, on oxygen-covered 3C-SiC, were 0.71 eV too low. Over all 15, the difference between two contacts was 0.51 eV off, which is worse than the 0.41 eV of predicting none, and had the right sign in only 12 of 23 pairs that differ by 0.2 eV or more. Most compounds, and interface energies, are unchecked. The calculated gaps are 0.11 to 0.14 eV under the measured ones in Hara's thesis (Kyoto University). So these values are this method's, and aren't known to be a real contact's.", "properties": {}}, "notes": ["with one cell, the barrier is that of the arrangement found, and another search could give a different one", "on this polar face the barrier is rough, as the potential's slope in the semiconductor's middle is followed in a straight line to the face", "every interface is clean and at 0 K; the search lets the outer 3 to 4 Å of each crystal mix, which for a reactive metal can take up most or all of the contact, as that may be only 11 Å thick", "the search is short and can miss the lowest arrangement, and the barriers have no image lowering or band bending", "the k-mesh is shifted to leave out the zone's centre, so states at a band's very edge aren't sampled; a negative barrier means that the Fermi level lies in the band, and its size is rough", "VASP supplied the band edges' small steps from the k-mesh to the true extrema, and the spin–orbit shift", "the search could add or remove outer atoms, so the element that meets the contact needn't be the one that usually ends this face"], "electron_barrier_eV": 0.66, "hole_barrier_eV": 2.25, "hse06_band_gap_eV": 2.91, "interface_energy_J_per_m2": 1.52, "interface_energy_with_no_reservoir_J_per_m2": 2.5, "values_are": "means over the cells", "cells_without_a_result": 0, "barrier_standard_error_eV": 0.27, "barrier_standard_error_is": "from the 0.27 eV by which such a contact's cells usually scatter", "chemical_potentials_against_the_elements_eV": {"Si": -0.36, "C": -0.36, "Cr": -0.64, "B": -0.32}, "cells": [{"contact_face": "(0001)", "contact_strains_percent": [3.2, 3.2], "area_angstrom2": 24.6, "formula": "C24B24Cr15Si27", "electron_barrier_eV": 0.66, "hole_barrier_eV": 2.25, "interface_energy_J_per_m2": 1.52, "rough_electron_barrier_at_the_opposite_face_eV": 1.31, "k_mesh": [6, 6, 1], "largest_force_eV_per_angstrom": 0.169, "relaxation_settled": true, "thickest_mixed_layer_angstrom": 0.0, "contact_atoms": 39, "contact_atoms_over_3.6_angstrom_from_the_semiconductors": 24, "structure_from_the_learned_potential": {"lattice_angstrom": [[4.615, 2.664, 0.0], [-4.615, 2.664, 0.0], [-1.543, 0.881, 34.674]], "species": ["Cr", "Cr", "Cr", "B", "B", "B", "B", "B", "B", "Cr", "Cr", "Cr", "Si", "Si", "Si", "C", "C", "C", "Si", "Si", "Si", "C", "C", "C", "Si", "Si", "Si", "C", "C", "C", "Si", "Si", "Si", "C", "C", "C", "Si", "Si", "Si", "C", "C", "C", "Si", "Si", "Si", "C", "C", "C", "Si", "Si", "Si", "C", "C", "C", "Si", "Si", "Si", "C", "C", "C", "Si", "Si", "Si", "Cr", "Cr", "Cr", "B", "B", "B", "B", "B", "B", "Cr", "Cr", "Cr", "B", "B", "B", "B", "B", "B", "Cr", "Cr", "Cr", "B", "B", "B", "B", "B", "B"], "cartesian_positions_angstrom": [[0.043, 3.637, -14.922], [3.122, 3.482, -14.924], [1.459, 0.895, -14.925], [-3.069, 1.789, -13.471], [-0.003, 1.794, -13.472], [-1.537, 2.675, -13.473], [-1.54, 4.446, -13.47], [0.001, 0.011, -13.451], [1.539, 2.675, -13.458], [-1.54, 0.904, -12.154], [-0.001, 3.563, -12.154], [1.541, 0.902, -12.154], [1.538, 4.442, -10.356], [-1.539, 4.442, -10.356], [-0.001, 1.778, -10.356], [3.076, 3.554, -9.761], [-0.0, 3.553, -9.761], [-3.077, 3.554, -9.761], [-1.538, 0.889, -7.857], [-3.077, 3.553, -7.857], [0.0, 3.553, -7.857], [1.539, 2.665, -7.26], [-4.615, 2.665, -7.259], [-1.538, 2.665, -7.26], [-1.537, 2.665, -5.344], [0.001, 0.0, -5.344], [1.54, 2.665, -5.344], [1.539, 0.888, -4.731], [-1.538, 0.888, -4.73], [0.001, 3.552, -4.73], [1.538, 0.888, -2.831], [-1.538, 0.888, -2.831], [0.0, 3.553, -2.831], [0.0, 1.776, -2.204], [1.538, 4.441, -2.204], [-1.538, 4.441, -2.204], [0.0, 1.776, -0.317], [1.538, 4.441, -0.317], [-1.538, 4.441, -0.317], [-1.538, 2.664, 0.307], [0.0, 0.0, 0.307], [1.538, 2.664, 0.307], [-1.538, 2.664, 2.2], [0.0, 0.0, 2.2], [1.538, 2.664, 2.2], [0.0, 1.776, 2.831], [1.538, 4.441, 2.831], [-1.538, 4.441, 2.831], [0.0, 1.775, 4.711], [1.538, 4.439, 4.711], [-1.539, 4.439, 4.711], [1.538, 0.886, 5.351], [-1.538, 0.886, 5.351], [-0.0, 3.551, 5.351], [-1.538, 0.885, 7.223], [0.0, 3.549, 7.223], [1.538, 0.885, 7.223], [1.539, 2.661, 7.86], [-1.538, 2.661, 7.86], [-4.615, 2.661, 7.86], [1.538, 2.663, 9.718], [-1.54, 2.662, 9.718], [-0.002, -0.001, 9.718], [-1.536, 4.436, 11.342], [-3.079, 1.773, 11.342], [0.001, 1.776, 11.342], [1.538, 0.886, 12.652], [1.533, 2.664, 12.648], [-1.535, 2.666, 12.648], [-4.614, 2.656, 12.648], [-1.539, 0.885, 12.652], [-0.001, 3.55, 12.67], [3.017, 1.831, 14.127], [-0.014, 1.685, 14.124], [-2.997, 1.798, 14.128], [1.538, 2.669, 15.522], [-0.003, 3.552, 15.466], [-1.537, 2.66, 15.522], [1.535, 0.886, 15.527], [-0.007, -0.002, 15.524], [-1.54, 0.887, 15.566], [-3.177, 1.778, 16.929], [3.11, 1.685, 16.928], [0.052, 1.866, 16.93], [1.542, 2.658, 18.35], [-0.005, 3.554, 18.371], [-1.553, 2.664, 18.351], [1.534, 0.888, 18.377], [-0.0, 0.011, 18.35], [-1.542, 0.889, 18.302]]}, "structure_relaxed_in_r2scan": {"lattice_angstrom": [[4.615, 2.664, 0.0], [-4.615, 2.664, 0.0], [-1.54, 0.895, 35.589]], "species": ["Cr", "Cr", "Cr", "B", "B", "B", "B", "B", "B", "Cr", "Cr", "Cr", "Si", "Si", "Si", "C", "C", "C", "Si", "Si", "Si", "C", "C", "C", "Si", "Si", "Si", "C", "C", "C", "Si", "Si", "Si", "C", "C", "C", "Si", "Si", "Si", "C", "C", "C", "Si", "Si", "Si", "C", "C", "C", "Si", "Si", "Si", "C", "C", "C", "Si", "Si", "Si", "C", "C", "C", "Si", "Si", "Si", "Cr", "Cr", "Cr", "B", "B", "B", "B", "B", "B", "Cr", "Cr", "Cr", "B", "B", "B", "B", "B", "B", "Cr", "Cr", "Cr", "B", "B", "B", "B", "B", "B"], "cartesian_positions_angstrom": [[-0.0, 3.547, -15.404], [3.073, 3.552, -15.408], [1.54, 0.888, -15.407], [-3.077, 1.775, -13.884], [0.0, 1.775, -13.884], [-1.538, 2.661, -13.857], [-1.538, 4.44, -13.884], [0.0, -0.003, -13.858], [1.538, 2.661, -13.858], [-1.538, 0.885, -12.45], [0.001, 3.55, -12.455], [1.538, 0.886, -12.456], [1.537, 4.443, -10.427], [-1.537, 4.44, -10.426], [-0.0, 1.775, -10.426], [3.074, 3.552, -9.755], [0.002, 3.55, -9.754], [-3.076, 3.555, -9.754], [-1.531, 0.887, -7.869], [-3.079, 3.556, -7.869], [-0.005, 3.552, -7.869], [1.539, 2.671, -7.252], [-4.61, 2.661, -7.238], [-1.544, 2.663, -7.246], [-1.541, 2.664, -5.356], [0.001, -0.001, -5.349], [1.538, 2.668, -5.361], [1.539, 0.894, -4.715], [-1.539, 0.888, -4.715], [-0.001, 3.549, -4.715], [1.538, 0.888, -2.831], [-1.538, 0.888, -2.831], [0.0, 3.553, -2.831], [0.0, 1.776, -2.204], [1.538, 4.441, -2.204], [-1.538, 4.441, -2.204], [0.0, 1.776, -0.317], [1.538, 4.441, -0.317], [-1.538, 4.441, -0.317], [-1.538, 2.664, 0.307], [0.0, 0.0, 0.307], [1.538, 2.664, 0.307], [-1.538, 2.664, 2.2], [0.0, 0.0, 2.2], [1.538, 2.664, 2.2], [0.0, 1.776, 2.831], [1.538, 4.441, 2.831], [-1.538, 4.441, 2.831], [-0.0, 1.778, 4.717], [1.541, 4.44, 4.717], [-1.54, 4.439, 4.717], [1.536, 0.887, 5.348], [-1.536, 0.886, 5.347], [0.001, 3.555, 5.347], [-1.54, 0.89, 7.234], [-0.0, 3.554, 7.234], [1.537, 0.889, 7.235], [1.538, 2.665, 7.852], [-1.539, 2.666, 7.852], [-4.617, 2.666, 7.851], [1.538, 2.665, 9.732], [-1.538, 2.665, 9.732], [-0.0, 0.001, 9.732], [-1.539, 4.442, 11.329], [-3.077, 1.777, 11.329], [-0.0, 1.777, 11.329], [1.538, 0.889, 12.687], [1.538, 2.666, 12.689], [-1.539, 2.665, 12.69], [-4.615, 2.666, 12.69], [-1.539, 0.889, 12.687], [-0.0, 3.554, 12.687], [3.078, 1.776, 14.138], [0.001, 1.781, 14.136], [-3.08, 1.777, 14.136], [1.538, 2.667, 15.668], [-0.0, 3.555, 15.672], [-1.539, 2.668, 15.667], [1.538, 0.891, 15.669], [-0.0, 0.003, 15.667], [-1.539, 0.891, 15.667], [-3.072, 1.78, 17.163], [3.074, 1.783, 17.171], [-0.002, 1.775, 17.165], [1.537, 2.668, 18.682], [-0.001, 3.556, 18.686], [-1.539, 2.668, 18.682], [1.537, 0.891, 18.684], [-0.002, 0.003, 18.682], [-1.539, 0.891, 18.687]]}}], "notes_on_the_results": {"notes": ["the search could add or remove atoms at the chemical potentials given, as if from a reservoir, and the interface energy includes what that gained; had the two crystals been their only source, with pure elements left over, the same cells would give 2.50 J/m², or less if those elements reacted in turn", "the learned potential has no spin; in r²SCAN the moments were started parallel, and some may have turned over; no other start was tried, though another order may lie lower, and the real crystal may be antiferromagnetic or nonmagnetic"]}, "run_times": ["structure search with the learned potential PET-MAD, 4 runs (90 to 230 atoms): 642 to 1,603 s each on 16 vCPUs (AMD EPYC).", "r²SCAN relaxation in our DFT code (90 atoms): 1,623 s on 16 vCPUs (AMD EPYC).", "r²SCAN single point in our DFT code (90 atoms): 498 s on 16 vCPUs (AMD EPYC).", "r²SCAN relaxation of the bulk contact, strained and unstrained, in our DFT code (3 atoms): 18 s on 4 vCPUs (AMD EPYC)."]}